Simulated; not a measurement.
{"formula": "Y4RuSn", "space_group": "C2/c", "property": "orbital make-up of the electronic states", "method": {"name": "r²SCAN, with Löwdin's projections of the states", "program": "our DFT code", "known_error": "In our tests on 61 crystals, our DFT code and VASP agreed within 0.05 eV on a centre and 1 point on a share nine times in ten, but another choice of orbitals often changes a share by 10 to 60% of itself, and typically moves a centre by 0.1 eV, or by 0.3 for an early metal's d and 0.7 for a metal's p."}, "notes": ["Our DFT code projects the states on free atoms' orbitals, made orthogonal by Löwdin's method, and our own script averages over energy, so counts and shares are approximate.", "A shell's centre is the mean energy of the middle 80% of its filled states, over all its element's atoms, and its marks are the means around their 10% and 90% points. Its count includes its share of the bonds, so a formally empty shell has one too.", "Energies are from the Fermi level, and states are counted down to −12 eV, or −17 for Y 4d, Sn 5s and Sn 5p. A shell may have gaps between its marks, so its centre is a mean and needn't be a level. Weight in a distant band can pull a mark far out, and the centre too.", "Densities of states are of both spins, and are converged to about 5%, except beside narrow peaks and in dips. Those at the Fermi level are averaged over about 0.1 eV, so beside a steep edge they take in its tail.", "The rest of the states lies in shells that aren't named, such as most elements' outer s, or in no orbital, as between the atoms. Most metals' empty p shells aren't projected on, so their neighbours' counts and shares take in part of that weight.", "The d shell of Y is wide enough to take in part of the neighbours' states, so its weight in the filled states and at the Fermi level can be too high.", "These states are calculated without spin–orbit coupling, which would split Sn 5p."], "caution": "The crystal's structure or ground state is in some doubt; see the notes after the results.", "values": {"filled_shells": {"Y 4d": {"electrons_per_atom": 2.0, "centre_eV": -1.64, "lower_mark_eV": -3.6, "upper_mark_eV": -0.2}, "Ru 4d": {"electrons_per_atom": 7.5, "centre_eV": -2.15, "lower_mark_eV": -2.9, "upper_mark_eV": -1.2}, "Sn 5s": {"electrons_per_atom": 1.4, "centre_eV": -7.49, "lower_mark_eV": -7.8, "upper_mark_eV": -5.7}, "Sn 5p": {"electrons_per_atom": 3.3, "centre_eV": -2.09, "lower_mark_eV": -3.4, "upper_mark_eV": -0.8}}, "states_at_the_fermi_level_per_eV_per_atom": 0.76, "mean_states_per_eV_per_atom_in_ranges_from_the_fermi_level": {"−1.5 to 0 eV": 0.74, "−0.3 to 0 eV": 0.78, "0 to 0.3 eV": 0.85, "0 to 1.5 eV": 0.97}, "shares_at_the_fermi_level_percent": {"Y 4d": 72, "Sn 5p": 6, "Ru 4d": 5, "Sn 5s": 1, "the rest": 16}, "states_at_the_fermi_level_per_eV_per_atom_of_its_element": {"Y 4d": 0.82, "Ru 4d": 0.23, "Sn 5s": 0.024, "Sn 5p": 0.26}}, "structure": {"cell": {"a": 9.002, "b": 13.468, "c": 6.214, "beta": 116.83}, "sites": [["Y", "8f", 0.112, 0.1705, 0.0724], ["Y", "8f", 0.2196, 0.4323, 0.3285], ["Ru", "4e", 0, 1.0001, 0.25], ["Sn", "4e", 0, 0.6296, 0.25]], "relaxed_in": "r²SCAN", "starting_structure": "a calculated one from the Alexandria database"}, "ground_state": {"method": "r²SCAN", "program": "our DFT code", "energy_above_hull_meV_per_atom": 58, "magnetic_order": "ferromagnetic", "kind_of_order_is_decided_in_this_method": false}, "notes_on_the_results": {"notes": ["Within 1.5 eV of the Fermi level the density of states, per eV and atom and averaged over about 0.1 eV, is highest (1.20) at the lower end of that range. Within 1.5 eV of the Fermi level it is lowest (0.50) at −0.90 eV.", "The remaining notes are on the crystal's structure and ground state.", "DFT often gives a metal weak moments that the real one lacks, so this one's may not be real."]}, "run_times": {"this_property": ["Our DFT code, r²SCAN single point with density of states (12 atoms, 175 k-points, 1,200-point k-mesh for the density of states, spin-polarised): 2.2 min on 16 vCPUs (AMD EPYC)."]}}